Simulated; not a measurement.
{"material": "amorphous SiO₂/largely crystalline HfO₂ with an oxide layer of 75% Na and 25% Mo", "family": "dipole layers between amorphous silica and largely crystalline hafnia", "design": {"dopant": "Na", "codopant": "Mo", "share": 25}, "added_cations_1e14_per_cm2": {"Mo": 1.81, "Na": 5.44}, "method": "Learned potentials made this structure. NEP89 quenched the two films, and PET-MAD relaxed them, and then, with every mass set to 25 u, melted the middle of the stack at 5000 K, held it at 3200 K for 4.5 ps, cooled it to 1400 K in 9 ps and then to 100 K, and relaxed it. r²SCAN at 500 eV (PAW, Γ point, dipole correction) then relaxed it for up to 12 steps, towards 0.12 eV/Å. Atoms tagged 0 stayed where the potentials put them, and those tagged 2 moved as one body. The undoped stacks' and crystalline oxides' values were calculated beforehand in the DFT code, with the same PAW files. A threshold shift is the vacuum step of a blank, which is the same stack with a layer of HfO₂, less this stack's.", "check_against_measurements": "This method missed its check: for six elements, differences between mean shifts were 0.32 V off, where 0.25 was allowed and predicting no change gives 0.44. That supports a large change's direction, and not its size. The other quantities are unchecked. No measured shift was compared for Mo. No measured shift was compared for Na.", "limits": "There is no silicon channel, gate metal or fixed charge, and the layer was put at the interface by hand. The potentials have no explicit long-range electrostatics. PET-MAD's energies favour large dipoles more than r²SCAN's do, so it probably exaggerates differences between layers. The slab's free faces can set its gap. The melt's height is fixed by an assumed volume for each oxide, which the added thickness mostly repeats.", "note": "This is one small glass. Its step scatters from glass to glass by 0.6 to 1.2 V, depending on the layer, so only the mean of many is a prediction. A state's shares are as the DFT code divides it among the atoms, and another division would give other shares.", "zero_of_the_shifts": "The blank only adds HfO₂ to HfO₂, which should shift nothing, yet its vacuum step lies 0.26 ± 0.05 V from that of the stack with no layer, for an unknown cause. So the zero of these shifts is unsure by about that much, and those from the blank were mostly more negative than the measured ones.", "threshold_shift_of_all_cells_V": {"mean": -1.388, "standard_error": 0.07, "cells": 127, "mean_from_the_stack_with_no_layer": -1.122}, "r2SCAN": {"vacuum_step_hafnia_less_silica_eV": 0.514, "slab_gap_eV": 1.128, "highest_filled_state_shares": {"Si": 0.0, "O": 0.95, "Hf": 0.05, "Na": 0.0, "Mo": 0.0}, "lowest_empty_state_shares": {"Si": 0.03, "O": 0.38, "Hf": 0.0, "Na": 0.0, "Mo": 0.59}, "threshold_shift_V": -2.38, "largest_force_left_eV_per_angstrom": 0.106, "dopants": {"Mo": {"effective_coordination_number": 4.2, "oxygen_bond_angstrom": 1.82, "share_of_its_oxygens_on_Si": 0.7, "share_of_its_oxygens_on_Hf": 0.1}, "Na": {"effective_coordination_number": 4.14, "oxygen_bond_angstrom": 2.412, "share_of_its_oxygens_on_Si": 0.83, "share_of_its_oxygens_on_Hf": 0.26}}, "Si_O_Si_bridges": 41, "oxygens_on_one_Si": 14, "O_O_bonds": 0}, "structure_from_the_learned_potentials": {"cell_angstrom": [10.5, 10.5, 29.0], "elements": "Si O O O O Si O Si O O O O O O O O Si O O O O Si Si O Si Si Si Si O O O O O O O O O Si O O O Si Si O O O Si O Si Si Si Si O O Si O O O O O O O Si Si O O Si Si O Si O O O O O O O Hf O O O O O O Hf Hf Hf Hf Hf Hf Hf O O Hf Hf Hf Hf Hf Hf Hf Hf Hf Hf O O O O O Hf O O O Hf O O Hf O O O O O O O O O O O O O Hf O O Hf O O O O O Hf O O O O O Na O O O Na Mo O O Na O Na Mo Na O O O Na", "tags": "00000110011001011111111110001000100000011011111001110100100101001111111022111212111212111222212111111221221221112122111222122212221122221112211211111111111111111", "positions_angstrom": [[9.438, 1.567, 7.486], [3.667, 6.087, 7.645], [10.252, 8.343, 5.865], [7.912, 2.169, 7.639], [0.241, 3.894, 8.767], [0.365, 7.161, 11.87], [9.164, 6.864, 15.899], [0.986, 3.529, 7.394], [6.335, 0.138, 7.4], [6.963, 5.478, 11.404], [5.877, 0.485, 11.562], [3.45, 8.221, 9.169], [4.907, 9.695, 5.508], [1.507, 1.966, 10.963], [9.073, 8.654, 8.365], [4.13, 2.412, 11.333], [3.143, 2.72, 14.961], [10.153, 6.847, 13.318], [0.604, 5.755, 11.026], [2.948, 4.379, 15.226], [7.566, 7.361, 13.828], [6.398, 6.765, 10.699], [9.083, 7.509, 14.464], [2.192, 1.962, 16.028], [10.124, 4.951, 9.885], [6.342, 1.71, 7.755], [2.511, 9.424, 8.578], [1.383, 8.343, 6.069], [1.654, 8.155, 12.162], [2.467, 2.821, 7.516], [5.47, 8.047, 7.449], [5.261, 2.635, 6.939], [9.872, 8.055, 10.925], [9.355, 0.16, 6.705], [1.267, 4.969, 6.719], [10.402, 2.577, 6.63], [9.43, 6.233, 9.105], [3.481, 10.419, 5.92], [10.253, 1.352, 8.88], [1.693, 10.224, 9.703], [5.237, 6.415, 9.644], [2.72, 5.62, 6.399], [3.447, 5.544, 16.233], [9.075, 4.086, 10.772], [5.886, 1.947, 9.299], [5.842, 7.8, 11.801], [2.782, 1.785, 11.999], [7.583, 8.795, 6.12], [6.082, 9.27, 6.585], [5.695, 1.89, 10.918], [6.663, 8.471, 13.041], [8.998, 7.683, 9.601], [2.229, 6.995, 5.635], [9.997, 0.322, 11.25], [9.071, 9.065, 6.776], [2.196, 9.582, 5.35], [4.698, 2.461, 14.816], [1.453, 8.596, 7.675], [3.56, 4.339, 5.732], [7.445, 7.686, 9.928], [3.37, 10.364, 7.56], [7.835, 9.51, 12.486], [4.518, 7.212, 8.458], [3.714, 2.834, 6.419], [6.699, 2.996, 11.614], [4.0, 0.653, 17.889], [2.072, 9.514, 13.025], [7.83, 4.156, 11.872], [2.914, 5.474, 17.747], [0.6, 0.869, 10.168], [8.244, 4.261, 13.385], [3.457, 1.497, 5.489], [0.29, 9.745, 21.623], [3.795, 1.971, 21.832], [0.368, 8.593, 17.914], [0.29, 6.07, 17.997], [0.156, 0.812, 17.834], [7.294, 0.498, 23.212], [5.552, 3.321, 19.99], [7.289, 9.744, 21.625], [5.577, 0.571, 19.859], [5.363, 5.808, 19.362], [2.016, 3.297, 19.925], [5.541, 6.905, 23.643], [7.232, 4.736, 19.44], [3.793, 0.497, 23.211], [9.034, 2.041, 18.419], [7.344, 9.928, 19.492], [1.922, 7.251, 18.445], [2.042, 8.336, 22.108], [9.042, 3.089, 22.128], [9.04, 4.463, 23.597], [2.043, 1.648, 23.647], [9.084, 7.233, 18.143], [5.542, 8.335, 22.108], [0.29, 9.959, 19.457], [2.027, 2.035, 18.103], [5.553, 1.941, 18.404], [5.728, 7.391, 18.058], [3.7, 4.588, 19.519], [3.829, 9.872, 19.445], [7.291, 5.755, 23.222], [3.791, 5.756, 23.222], [5.641, 8.55, 19.867], [9.041, 6.904, 23.643], [5.54, 9.71, 23.575], [7.414, 8.585, 17.964], [2.04, 4.463, 23.597], [5.543, 3.087, 22.129], [3.735, 8.206, 18.189], [3.854, 3.152, 18.073], [2.923, 9.108, 14.329], [0.291, 5.754, 23.221], [5.011, 5.962, 16.316], [3.79, 4.495, 21.643], [0.293, 0.498, 23.211], [0.254, 3.284, 18.034], [5.369, 8.435, 16.202], [9.069, 0.614, 19.838], [0.291, 4.496, 21.641], [5.541, 4.463, 23.596], [7.292, 4.497, 21.642], [1.968, 8.606, 19.998], [0.292, 1.973, 21.832], [9.045, 9.708, 23.576], [2.041, 6.904, 23.641], [2.065, 0.56, 19.53], [3.792, 7.219, 21.826], [0.291, 7.218, 21.824], [9.042, 8.334, 22.108], [7.354, 6.09, 17.846], [9.018, 3.33, 19.992], [2.044, 3.087, 22.128], [9.043, 1.647, 23.65], [7.291, 7.218, 21.825], [7.294, 1.973, 21.833], [0.764, 10.34, 13.489], [9.1, 8.554, 19.893], [0.277, 4.696, 19.515], [5.545, 1.648, 23.65], [2.043, 9.71, 23.576], [8.992, 5.832, 19.69], [7.322, 0.861, 17.971], [3.787, 9.744, 21.623], [10.382, 4.404, 14.067], [9.4, 9.119, 14.485], [5.507, 9.197, 13.858], [2.753, 6.993, 15.745], [5.163, 4.216, 13.314], [9.394, 10.371, 12.989], [2.019, 5.886, 19.946], [2.444, 2.513, 13.412], [7.265, 5.214, 15.729], [7.308, 3.338, 17.984], [0.771, 10.12, 15.969], [4.284, 7.882, 14.944], [5.932, 0.917, 13.88], [2.936, 0.123, 12.177], [8.852, 1.278, 13.716], [4.72, 6.65, 13.828], [4.51, 9.425, 11.053]]}, "structure_after_r2SCAN": {"cell_angstrom": [10.5, 10.5, 29.0], "elements": "Si O O O O Si O Si O O O O O O O O Si O O O O Si Si O Si Si Si Si O O O O O O O O O Si O O O Si Si O O O Si O Si Si Si Si O O Si O O O O O O O Si Si O O Si Si O Si O O O O O O O Hf O O O O O O Hf Hf Hf Hf Hf Hf Hf O O Hf Hf Hf Hf Hf Hf Hf Hf Hf Hf O O O O O Hf O O O Hf O O Hf O O O O O O O O O O O O O Hf O O Hf O O O O O Hf O O O O O Na O O O Na Mo O O Na O Na Mo Na O O O Na", "tags": "00000110011001011111111110001000100000011011111001110100100101001111111022111212111212111222212111111221221221112122111222122212221122221112211211111111111111111", "positions_angstrom": [[9.438, 1.567, 7.486], [3.667, 6.087, 7.645], [10.252, 8.343, 5.865], [7.912, 2.169, 7.639], [0.241, 3.894, 8.767], [0.421, 7.077, 11.787], [9.158, 6.505, 15.648], [0.986, 3.529, 7.394], [6.335, 0.138, 7.4], [6.964, 5.432, 11.391], [5.944, 0.42, 11.504], [3.45, 8.221, 9.169], [4.907, 9.695, 5.508], [1.558, 1.894, 10.856], [9.073, 8.654, 8.365], [4.162, 2.309, 11.279], [3.092, 2.428, 14.805], [10.175, 6.709, 13.186], [0.684, 5.717, 10.909], [2.79, 4.078, 14.989], [7.56, 7.263, 13.67], [6.414, 6.716, 10.673], [9.073, 7.309, 14.298], [2.171, 1.572, 15.799], [10.124, 4.942, 9.871], [6.342, 1.71, 7.755], [2.511, 9.424, 8.578], [1.383, 8.343, 6.069], [1.736, 8.016, 12.067], [2.467, 2.821, 7.516], [5.47, 8.047, 7.449], [5.261, 2.635, 6.939], [9.911, 8.035, 10.906], [9.355, 0.16, 6.705], [1.267, 4.969, 6.719], [10.402, 2.577, 6.63], [9.43, 6.233, 9.105], [3.481, 10.419, 5.92], [10.253, 1.352, 8.88], [1.636, 10.159, 9.686], [5.255, 6.38, 9.604], [2.72, 5.62, 6.399], [3.387, 5.221, 15.946], [9.073, 4.087, 10.756], [5.892, 1.934, 9.285], [5.848, 7.79, 11.716], [2.811, 1.628, 11.883], [7.583, 8.795, 6.12], [6.082, 9.27, 6.585], [5.743, 1.841, 10.905], [6.645, 8.42, 12.987], [9.01, 7.678, 9.6], [2.229, 6.995, 5.635], [9.96, 0.319, 11.251], [9.071, 9.065, 6.776], [2.196, 9.582, 5.35], [4.665, 2.276, 14.673], [1.453, 8.596, 7.675], [3.56, 4.339, 5.732], [7.459, 7.648, 9.909], [3.37, 10.364, 7.56], [7.818, 9.502, 12.503], [4.518, 7.212, 8.458], [3.714, 2.834, 6.419], [6.725, 2.953, 11.604], [3.89, 0.179, 17.613], [2.125, 9.364, 12.942], [7.851, 4.124, 11.883], [2.983, 5.061, 17.474], [0.566, 0.821, 10.161], [8.288, 4.207, 13.389], [3.457, 1.497, 5.489], [0.253, 9.184, 21.316], [3.757, 1.41, 21.524], [0.337, 8.085, 17.63], [0.267, 5.542, 17.662], [0.158, 0.306, 17.571], [7.256, -0.062, 22.905], [5.532, 2.785, 19.679], [7.252, 9.184, 21.318], [5.525, 0.038, 19.529], [5.341, 5.281, 19.064], [1.976, 2.769, 19.603], [5.504, 6.345, 23.336], [7.204, 4.197, 19.136], [3.755, -0.064, 22.904], [8.998, 1.518, 18.104], [7.304, 9.424, 19.201], [1.882, 6.75, 18.162], [2.004, 7.775, 21.801], [9.004, 2.528, 21.82], [9.002, 3.902, 23.29], [2.005, 1.088, 23.34], [9.053, 6.73, 17.889], [5.504, 7.775, 21.8], [0.25, 9.44, 19.182], [2.009, 1.512, 17.864], [5.505, 1.436, 18.098], [5.708, 6.898, 17.816], [3.672, 4.084, 19.229], [3.772, 9.361, 19.164], [7.253, 5.194, 22.915], [3.753, 5.195, 22.915], [5.606, 8.02, 19.576], [9.003, 6.344, 23.336], [5.502, 9.149, 23.268], [7.395, 8.075, 17.694], [2.002, 3.902, 23.289], [5.505, 2.527, 21.821], [3.7, 7.725, 17.894], [3.829, 2.682, 17.774], [2.903, 8.925, 14.277], [0.254, 5.194, 22.914], [4.948, 5.636, 15.878], [3.752, 3.935, 21.336], [0.255, -0.062, 22.904], [0.188, 2.789, 17.706], [5.416, 8.054, 16.008], [9.023, 0.089, 19.522], [0.253, 3.936, 21.334], [5.504, 3.903, 23.289], [7.254, 3.936, 21.334], [1.931, 8.076, 19.702], [0.254, 1.413, 21.525], [9.007, 9.147, 23.269], [2.003, 6.344, 23.334], [2.022, 0.033, 19.295], [3.754, 6.658, 21.519], [0.253, 6.658, 21.517], [9.004, 7.774, 21.801], [7.316, 5.583, 17.547], [8.971, 2.791, 19.674], [2.006, 2.527, 21.821], [9.005, 1.087, 23.342], [7.254, 6.658, 21.518], [7.256, 1.412, 21.526], [0.795, 10.163, 13.381], [9.073, 8.024, 19.601], [0.235, 4.167, 19.205], [5.507, 1.087, 23.343], [2.005, 9.149, 23.269], [8.966, 5.299, 19.385], [7.274, 0.346, 17.662], [3.749, 9.183, 21.316], [10.306, 4.523, 14.704], [9.438, 8.91, 14.398], [5.468, 9.078, 13.814], [2.674, 6.671, 15.518], [4.885, 4.096, 13.142], [9.42, 10.262, 12.994], [1.968, 5.351, 19.636], [2.411, 2.275, 13.281], [7.165, 4.744, 15.447], [7.272, 2.831, 17.654], [0.856, 9.592, 15.794], [4.243, 7.61, 14.797], [6.007, 0.779, 13.838], [2.971, -0.034, 12.061], [8.933, 1.124, 13.834], [4.617, 6.541, 13.508], [4.578, 9.386, 10.964]]}, "run_times": ["melt and quench of 2 cells with the learned potential PET-MAD, 64 runs (161 atoms): 1,928 to 7,036 s each on 4 vCPUs (AMD EPYC, Intel Xeon).", "r²SCAN relaxation, 127 runs (161 atoms): 103 to 718 s each on 16 vCPUs (AMD EPYC, Intel Xeon).", "HSE06 single point, 4 runs (161 atoms): 745 to 790 s each on 16 vCPUs (AMD EPYC, Intel Xeon)."]}